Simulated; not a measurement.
{"formula": "SiC", "space_group": "P6_3mc", "property": "point defect", "of": {"defect": "interstitial Pd"}, "method": {"name": "HSE06 supercell at one k-point, with the atoms relaxed from where r²SCAN left them after a search in PBEsol, and corrected for its size, with r²SCAN's changes of energy in a larger supercell of 184 atoms", "program": "VASP 6.6.1, with our DFT code for the band gap and the permittivities, and pydefect 0.10.1 for the correction", "known_error": "Twelve levels of V to Ni in five semiconductors, none an oxide or halide, lay 0.2 eV too near the valence band on average and up to 0.75; those tests had no larger supercell, no relaxation in the hybrid and no 4d or 5d guest. This method failed a later check on impurities of many sorts, though it would have passed without the cases in Ge. It missed 11 of 52 measured levels, and we allowed at most a fifth. With each missed one put at a band edge, it was off by 17% of the gap on average, and a guess of mid-gap by 24%. That leaves out 54 more, which it hadn't settled or hadn't been run for. Of the 33 in hosts other than Ge it missed 2, and was off by 9%, against that guess's 24%."}, "notes": ["Charges from +4 to 0 were calculated, in a supercell of 96 atoms whose images lie 10.1 Å apart. There, at one mean-value k-point, away from Γ, VASP relaxed 30 defect structures with PBEsol, and then, with r²SCAN, the best at each charge that the defect held. A relaxation stops, often at its first step in the second functional, once it is predicted to gain under 4 meV more in the first or 8 meV in the second, and that gain is counted. One that runs out of steps may have up to 50 meV left. The size correction (after Kumagai and Oba) uses a static permittivity of 9.8 to 10.4 by axis.", "Each charge's spin was chosen at a k-point that splits degenerate levels, and in PBEsol unless another came close there, so a higher one may be the true one. Only its likeliest places were calculated, so a lower one may have been missed. Only the nearest neighbours are listed, so longer bonds may be left out.", "The remaining notes are on the crystal's structure and ground state.", "A crystal with this formula and space group has been made, but this one began from another, predicted structure, and needn't have the same arrangement of atoms.", "The gap in r²SCAN is typically 20 to 30% too narrow, by our tests."], "caution": "Some of these results are doubtful; see the notes after them.", "structure": {"cell": {"a": 3.078, "c": 10.076}, "sites": [["Si", "2a", 0, 0, 0], ["Si", "2b", "1/3", "2/3", 0.2501], ["C", "2a", 0, 0, 0.1874], ["C", "2b", "1/3", "2/3", 0.4381]], "relaxed_in": "r²SCAN", "starting_structure": "a calculated one from the Alexandria database"}, "values": {"host_band_gap_eV": 3.14, "stable_charges": [2, 1, 0], "further_charges_may_be_stable": true, "transition_levels": [{"charges": "+2/+1", "above_valence_band_eV": 0.26, "below_conduction_band_eV": 2.88}, {"charges": "+1/0", "above_valence_band_eV": 0.94, "below_conduction_band_eV": 2.21}], "capture_of_a_carrier": {"charge_before": 1, "captures": "electron", "zero_phonon_line_eV": 2.21, "relaxation_energy_eV": 0.52, "mean_phonon_energy_meV": 61, "huang_rhys_factor": null, "classical_barrier_to_nonradiative_capture_eV": 1.35, "emission_peak_if_radiative_eV": 1.68, "emission_width_at_300_K_eV": 0.46}}, "ground_state": {"method": "r²SCAN", "program": "our DFT code", "energy_above_hull_meV_per_atom": 0, "magnetic_order": "none"}, "notes_on_the_results": {"notes": ["VASP then relaxed the perfect cell and five of the defect's structures in HSE06, on the same lattice. The perfect cell's atoms hardly moved. The valence-band top is the perfect cell's highest level, moved by r²SCAN's step from its k-point to the true top, and the gap of 3.1 eV is HSE06's by our DFT code.", "With r²SCAN, VASP also relaxed the states that are stable or nearly so in a larger supercell, of 184 atoms whose images lie 13.0 Å apart, and corrected them likewise. That changed their energies by −0.10 eV at +3, −0.01 eV at +2, −0.11 eV at +1 and −0.04 eV at 0. HSE06 wasn't run in that cell, and its energies at those charges are given the same changes.", "As the Fermi level rises through the gap, the defect's charge goes from +2 to +1, then 0. (+2/+1) lies 0.26 eV above the valence-band top and 2.88 eV below the conduction-band bottom. (+1/0) lies 0.94 eV above the valence-band top and 2.21 eV below the conduction-band bottom. No negative state was found to be stable in the gap.", "Counting from the valence-band top, the study from r²SCAN's energies, in the same gap, has (+2/+1) at 0.40 eV; (+1/0) at 1.16 eV.", "At a charge of +2, it has 3 C at 1.84 to 2.09 Å and 2 Si at 2.19 Å. At a charge of +1, with one unpaired electron and 63% of the atoms' spin on one C and one Pd, it has 4 C at 1.96 to 2.23 Å and 3 Si at 2.14 to 2.33 Å. At a charge of 0, it has 4 C at 2.06 to 2.09 Å and 6 Si at 2.28 to 2.34 Å.", "The defect's own relaxation in HSE06 gained 0.04 eV at +4, 0.03 eV at +3, 0.01 eV at +2, 0.01 eV at +1 and 0.01 eV at 0.", "At a charge of +1 the defect can capture an electron from the conduction-band bottom, which frees 2.21 eV. The atoms then move, by 5.1 amu^½ Å in mass-weighted distance, and give 0.52 eV to phonons, so the emission peaks at 1.68 eV. Of that relaxation, 0.10 eV is the correction for the cell's size, mostly for the ions' polarisation beyond it. The motion and its forces are only those within the cell. By the forces that set off that motion, the phonons' mean energy is 61 meV, and so the Huang–Rhys factor is 8.6. That makes the band 0.42 eV wide at half its height in the cold, and 0.46 eV at 300 K. The two states' parabolas cross 1.3 eV up, which is the classical barrier to capture without light. Any error in HSE06's gap passes into these energies. Stiff modes rule the phonons' mean energy, and far softer ones the atoms' motion, so that Huang–Rhys factor can't be trusted. This isn't the light of a transition within Pd's own d or f shells, which wasn't calculated. In our one test, HSE06 put the emission of C in GaN 0.6 eV too low.", "Where Pd has a partly filled d or f shell, its levels are less sure, since its starting structures and spins come from semilocal functionals, and a hybrid too can misplace such a shell. No run was made at a negative charge, since the search stops where PBEsol shows no level of the defect's own for more electrons, so such a state isn't ruled out. That near the valence-band top, and at so high a charge, (+2/+1) may not lie in the gap at all, given the error of the correction for the cell's size.", "HSE06 often makes so wide a gap too narrow, by a few tenths of an eV or, in the widest, by over 2 eV, so levels may lie further from one edge or both than is given, and one just inside the true gap may be missed.", "The functionals r²SCAN and HSE06 agree that this defect can turn positive (a donor level), and that it is stable at a charge of +2, +1 and 0. A level counts here however deep it is, and needn't dope the crystal. Further charges may be stable in each. Of the levels that can be compared, (+1/0) differs most: r²SCAN and HSE06 put it 37% and 30% of the way up their gaps, and differ by 7% of the gap. These results aren't independent: the hybrid starts from r²SCAN's structures and spins and tries no other charge, and r²SCAN takes HSE06's band edges. The defect wasn't calculated in DD-RSH-CAM.", "Across a series of dopants between the atoms in this crystal, r²SCAN, HSE06 and DD-RSH-CAM mostly agree on the trend of the levels that all three give as values. Among 19 dopants, 210 pairs of those levels have the same charges and lie at least 5% of the gap apart in some functional, and all three put 181 of these pairs in the same order. That leaves out any level that one of them doesn't settle, on which they may agree less. On whether a dopant can turn positive, negative, both or neither anywhere in the gap, they agree for 19 of the 19 whose stable charges all three give."]}, "run_times": {"this_property": ["Our DFT code, r²SCAN single point (8 atoms, 192 k-points): 10 s on 4 vCPUs (Intel Xeon).", "Our DFT code, HSE06 single point with band energies (8 atoms, 192 k-points, bands at 2 k-points): 10 s on 16 vCPUs (Intel Xeon).", "Our DFT code, r²SCAN single point with band energies (8 atoms, 300 k-points, bands at 4 k-points): 7 s on 4 vCPUs (Intel Xeon).", "Our DFT code, r²SCAN DFPT Γ-point phonons, permittivity and Born charges with their ground state (8 atoms, 192 k-points, further k-points of its own for the field's response): 13 s on 16 vCPUs (Intel Xeon).", "pydefect, finite-size charge corrections, 37 runs: 2 to 3 s each on 4 vCPUs (Intel Xeon), summing to 79 s.", "Its runs, timed or not, include those on the perfect crystal, and the semilocal search for the defect's structures."]}}